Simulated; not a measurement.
{"formula": "ZnIn2Ga", "space_group": "P4/mmm", "property": "optical response and colour of a metal", "method": {"name": "r²SCAN", "program": "dft", "known_error": "In our tests on 21 metals, its reflectance near 633 nm missed the measured one by 4 percentage points in the median, but by 19 to 28 in copper, TiN and AuAl₂, and in an earlier test by 38 in VN."}, "notes": ["The spectrum is that of independent particles, without local fields or spin–orbit coupling. The free electrons' damping isn't calculated, but taken as 0.1 eV. The transitions between bands are smeared by 0.1 eV, and their lifetimes, which would smooth peaks and dips, are left out.", "A reflectance is a flat surface's at normal incidence, and the colour is that of its mirror reflection in daylight. They and ε are means over polarisations. The film is free-standing and has that mean ε, and the sunlight is AM1.5G. The sphere is far smaller than the wavelength, and a value for a range is a mean over photon energy.", "The lowest plasmon is taken as the first energy at which ε₁ rises through zero with an ε₂ under 2, or under 5 if that zero is sharp. The strongest peak of energy loss can lie far higher. Over 8 eV ε₁ often grazes zero, so the plasmon can be many eV wide, and another zero could have counted. Its energy hasn't been tested against measurement."], "caution": "The crystal's structure or ground state is in some doubt; see the notes after the results.", "structure": {"cell": {"a": 3.181, "c": 8.349}, "sites": [["Zn", "1a", 0, 0, 0], ["In", "2h", 0.5, 0.5, 0.2387], ["Ga", "1b", 0, 0, 0.5]], "relaxed_in": "r²SCAN", "starting_structure": "a calculated one from the Alexandria database"}, "values": {"unscreened_plasma_energy_of_free_electrons_eV": 10.12, "least_unscreened_plasma_energy_over_polarisations_eV": 9.71, "polarisation_of_plasmon_and_onset": "none, as they are those of the mean ε", "lowest_plasmon_eV": 11.73, "interband_onset_eV": null, "reflectance_percent": {"450 nm": 92, "550 nm": 92, "633 nm": 92, "650 nm": 92}, "permittivity_at_633_nm": {"ε1": -48, "ε2": 15}, "interband_ε2": {"0.5 eV": 175, "0.75 eV": 92, "1 eV": 64, "1.25 eV": 42, "1.5 eV": 28, "2 eV": 13, "3 eV": 3.9, "5 eV": 0.82}, "plasmonic_quality_−ε1/ε2_at_633_nm": 3.2, "colour_CIELAB": {"L*": 97, "a*": 0, "b*": 0, "C*": 0}, "sunlight_absorbed_by_an_opaque_piece_percent": 8, "daylight_through_a_10_nm_film_percent": 12, "width_of_hyperbolic_range_eV": 0.0, "absorption_of_a_small_sphere_in_water_um2_per_um3": {"400 to 700 nm": 2.6, "700 to 1350 nm": 0.72}, "mean_interband_ε2_from_800_to_2500_nm": 71}, "ground_state": {"method": "r²SCAN", "program": "dft", "energy_above_hull_meV_per_atom": 130, "magnetic_order": "none"}, "notes_on_the_results": {"notes": ["The free electrons' plasma energy is 10.12 eV (10.3 across c and 9.7 along c). With the transitions between bands, the lowest plasmon lies at 11.73 eV, where the mean ε₁ rises through zero and ε₂, with the free electrons' part, is 0.19.", "The mean ε₂ of the transitions between bands is already over 1 at 0.3 eV, the lowest energy that is looked at, so no onset is given. But it falls under 1 higher up. Counting only energies below 5 eV, it stays there longest from 4.68 eV, and that stretch lasts up to 20 eV, as far as is looked. A clear window, in which it stays under 1 just above the plasmon, is looked for only where the plasmon lies under 5 eV.", "At 633 nm, depending on the polarisation, it reflects 93% across c and 90% along c, a contrast of 3 points.", "The absorption of a small sphere of it in water has no strong, clear peak between 0.5 and 5 eV, but rises to 44 μm² per μm³ by 5 eV. The sphere's plasmon needs ε₁ near −3.5 and a small ε₂.", "The remaining notes are on the crystal's structure and ground state.", "The crystal's relaxation moved far from the starting structure."]}, "run_times": {"this_property": ["r²SCAN single point with independent-particle optics (4 atoms, 726 k-points, 363-point k-mesh for the optics, 53 bands, k·p interpolation between the k-points): 67 s on 4 vCPUs (Intel Xeon)."]}}